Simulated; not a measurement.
{"material": "amorphous SiO₂/largely crystalline HfO₂ with an oxide layer of 75% Po and 25% Ra", "family": "dipole layers between amorphous silica and largely crystalline hafnia", "design": {"dopant": "Ra", "codopant": "Po", "share": 75}, "added_cations_1e14_per_cm2": {"Po": 5.44, "Ra": 1.81}, "method": "Learned potentials made this structure. NEP89 quenched the two films, and PET-MAD relaxed them, and then, with every mass set to 25 u, melted the middle of the stack at 5000 K, held it at 3200 K for 4.5 ps, cooled it to 1400 K in 9 ps and then to 100 K, and relaxed it. r²SCAN at 500 eV (PAW, Γ point, dipole correction) then relaxed it for up to 12 steps, towards 0.12 eV/Å. Atoms tagged 0 stayed where the potentials put them, and those tagged 2 moved as one body. The undoped stacks' and crystalline oxides' values were calculated beforehand in the DFT code, with the same PAW files. A threshold shift is the vacuum step of a blank, which is the same stack with a layer of HfO₂, less this stack's.", "check_against_measurements": "This method missed its check: for six elements, differences between mean shifts were 0.32 V off, where 0.25 was allowed and predicting no change gives 0.44. That supports a large change's direction, and not its size. The other quantities are unchecked. No measured shift was compared for Po. No measured shift was compared for Ra.", "limits": "There is no silicon channel, gate metal or fixed charge, and the layer was put at the interface by hand. The potentials have no explicit long-range electrostatics. PET-MAD's energies favour large dipoles more than r²SCAN's do, so it probably exaggerates differences between layers. The slab's free faces can set its gap. The melt's height is fixed by an assumed volume for each oxide, which the added thickness mostly repeats.", "note": "This is one small glass. Its step scatters from glass to glass by 0.6 to 1.2 V, depending on the layer, so only the mean of many is a prediction. A state's shares are as the DFT code divides it among the atoms, and another division would give other shares.", "zero_of_the_shifts": "The blank only adds HfO₂ to HfO₂, which should shift nothing, yet its vacuum step lies 0.26 ± 0.05 V from that of the stack with no layer, for an unknown cause. So the zero of these shifts is unsure by about that much, and those from the blank were mostly more negative than the measured ones.", "threshold_shift_of_all_cells_V": {"mean": -1.266, "standard_error": 0.074, "cells": 126, "mean_from_the_stack_with_no_layer": -0.997}, "r2SCAN": {"vacuum_step_hafnia_less_silica_eV": 0.835, "slab_gap_eV": 1.979, "highest_filled_state_shares": {"O": 0.96, "Si": 0.0, "Hf": 0.04, "Ra": 0.0, "Po": 0.0}, "lowest_empty_state_shares": {"O": 0.5, "Si": 0.04, "Hf": 0.02, "Ra": 0.01, "Po": 0.44}, "threshold_shift_V": -2.78, "largest_force_left_eV_per_angstrom": 1.586, "dopants": {"Po": {"effective_coordination_number": 3.98, "oxygen_bond_angstrom": 2.118, "share_of_its_oxygens_on_Si": 0.25, "share_of_its_oxygens_on_Hf": 0.79}, "Ra": {"effective_coordination_number": 5.99, "oxygen_bond_angstrom": 2.775, "share_of_its_oxygens_on_Si": 0.21, "share_of_its_oxygens_on_Hf": 0.79}}, "Si_O_Si_bridges": 43, "oxygens_on_one_Si": 10, "O_O_bonds": 0}, "structure_from_the_learned_potentials": {"cell_angstrom": [10.5, 10.5, 30.0], "elements": "O O O O O Si Si O Si Si Si Si O O O O O O Si O O O Si O Si Si O Si Si O O O O O O Si O O O O Si O O O O Si Si Si O O O Si Si Si O O O O O O O Si O O O Si O O Si Si O O Hf Hf O Hf Hf O Hf O O O O O Hf O O O O Hf O O Hf Hf Hf Hf Hf O Hf O O Hf Hf O O O O O O O O Hf O O Hf O Hf O O O O O Hf O O Hf O O O O O Hf O O O O Hf O Hf O O O Hf O O Ra Po O O O Po O Ra O Po O O O O O Po O Po O Po O", "tags": "1110001010101101001111000100110001011100111010110101001111011100011100002121211222111211111221211111222121112222222222212111111221222111211212221111111111111111111111", "positions_angstrom": [[7.268, 0.595, 9.936], [1.481, 7.213, 10.618], [10.445, 8.441, 12.502], [3.056, 2.138, 5.41], [9.836, 2.84, 7.702], [6.588, 8.017, 8.659], [0.937, 7.216, 12.161], [6.633, 6.939, 7.455], [3.391, 9.824, 10.158], [5.746, 5.693, 6.967], [5.135, 2.704, 12.961], [9.728, 3.36, 6.148], [9.276, 9.527, 10.476], [1.958, 1.434, 14.836], [7.892, 8.933, 8.504], [10.306, 0.563, 12.176], [4.562, 0.267, 6.577], [6.863, 2.815, 7.642], [5.168, 7.52, 11.359], [4.326, 3.529, 11.835], [8.21, 9.654, 13.008], [6.292, 7.418, 10.152], [1.737, 2.535, 6.243], [1.404, 1.349, 7.319], [3.181, 6.99, 6.822], [1.989, 6.234, 9.418], [0.522, 5.616, 8.651], [4.098, 9.515, 7.443], [9.491, 9.634, 12.051], [2.288, 4.679, 12.78], [2.936, 9.624, 8.595], [5.341, 8.984, 8.333], [10.031, 4.957, 6.273], [2.625, 9.937, 13.282], [1.696, 6.51, 6.421], [1.066, 1.008, 11.174], [3.988, 8.522, 10.886], [2.11, 7.304, 13.295], [3.284, 7.019, 8.457], [5.412, 4.876, 8.328], [2.674, 1.038, 13.438], [0.504, 1.73, 9.844], [4.581, 0.453, 10.42], [1.871, 3.975, 7.012], [4.412, 6.092, 11.676], [6.883, 3.196, 6.048], [0.709, 4.648, 13.311], [2.907, 1.211, 16.186], [3.531, 8.483, 6.321], [1.965, 7.001, 17.309], [0.426, 2.668, 5.287], [3.397, 4.809, 11.579], [5.512, 3.273, 8.442], [0.095, 1.511, 8.275], [0.049, 5.89, 12.446], [9.469, 2.704, 18.14], [2.021, 1.836, 12.17], [10.474, 8.127, 15.708], [6.562, 4.777, 5.918], [1.937, 10.227, 10.74], [1.997, 1.414, 17.476], [8.46, 10.196, 9.264], [9.449, 0.382, 8.177], [4.343, 6.039, 6.242], [8.344, 2.953, 5.44], [5.954, 1.308, 10.563], [5.712, 2.743, 9.906], [2.678, 4.929, 10.126], [0.892, 5.282, 7.113], [4.426, 1.811, 6.2], [4.299, 2.592, 7.624], [5.72, 2.302, 5.352], [7.625, 1.888, 24.283], [9.336, 1.239, 19.813], [2.372, 0.745, 24.702], [0.643, 8.623, 20.6], [4.124, 1.895, 24.282], [8.486, 7.847, 17.512], [5.466, 3.494, 16.553], [2.369, 5.998, 24.71], [0.622, 3.148, 22.703], [9.372, 8.438, 24.651], [5.873, 4.318, 21.115], [1.716, 4.54, 18.585], [2.295, 0.544, 19.336], [5.877, 0.744, 24.705], [2.337, 4.22, 21.15], [0.77, 1.583, 20.01], [9.709, 7.468, 19.622], [8.062, 1.652, 16.907], [4.007, 5.841, 19.912], [0.62, 5.674, 22.895], [4.12, 7.148, 24.28], [0.128, 7.662, 17.657], [9.373, 9.806, 23.173], [4.933, 9.068, 17.051], [8.056, 8.735, 19.209], [7.477, 3.547, 16.495], [5.721, 0.757, 19.434], [7.395, 1.731, 20.023], [9.37, 5.996, 24.713], [0.621, 1.891, 24.283], [5.874, 9.809, 23.177], [4.03, 10.048, 18.604], [5.872, 6.0, 24.709], [3.992, 1.796, 19.909], [5.93, 5.657, 15.893], [8.816, 0.153, 18.235], [7.625, 0.423, 22.885], [5.872, 3.187, 24.657], [9.373, 3.183, 24.665], [2.371, 9.812, 23.173], [2.369, 8.44, 24.646], [0.621, 8.4, 22.693], [7.623, 7.145, 24.282], [0.621, 0.426, 22.887], [9.372, 4.555, 23.19], [7.632, 3.146, 22.704], [5.868, 8.441, 24.652], [5.828, 9.84, 20.91], [4.123, 8.4, 22.694], [9.347, 9.856, 20.774], [0.828, 5.162, 20.371], [6.669, 7.399, 20.014], [5.876, 7.956, 12.753], [3.374, 5.772, 17.974], [6.291, 1.785, 12.12], [7.627, 8.395, 22.695], [4.121, 5.673, 22.897], [4.663, 7.399, 18.053], [4.126, 0.426, 22.889], [5.872, 4.561, 23.187], [2.374, 3.186, 24.657], [3.499, 10.177, 16.012], [4.137, 2.175, 16.026], [3.513, 4.819, 16.09], [0.62, 7.147, 24.279], [9.951, 5.517, 17.439], [4.176, 3.789, 20.448], [9.371, 0.74, 24.703], [4.762, 4.065, 18.34], [7.624, 5.672, 22.896], [2.369, 4.559, 23.186], [4.124, 3.148, 22.7], [0.497, 4.902, 14.872], [8.394, 6.558, 15.226], [4.416, 5.878, 14.604], [6.398, 8.897, 15.489], [0.992, 9.318, 18.69], [9.553, 4.637, 20.955], [8.849, 2.185, 13.687], [4.239, 1.45, 13.458], [7.604, 4.88, 19.355], [6.165, 1.689, 17.575], [4.721, 7.937, 20.296], [2.286, 9.796, 20.995], [10.368, 3.35, 12.823], [3.904, 7.745, 15.403], [1.617, 6.932, 20.449], [7.439, 0.943, 14.937], [0.447, 3.81, 16.949], [6.446, 9.611, 18.26], [2.009, 8.661, 14.911], [5.656, 3.635, 14.142], [6.287, 9.939, 13.817], [9.652, 2.214, 15.494]]}, "structure_after_r2SCAN": {"cell_angstrom": [10.5, 10.5, 30.0], "elements": "O O O O O Si Si O Si Si Si Si O O O O O O Si O O O Si O Si Si O Si Si O O O O O O Si O O O O Si O O O O Si Si Si O O O Si Si Si O O O O O O O Si O O O Si O O Si Si O O Hf Hf O Hf Hf O Hf O O O O O Hf O O O O Hf O O Hf Hf Hf Hf Hf O Hf O O Hf Hf O O O O O O O O Hf O O Hf O Hf O O O O O Hf O O Hf O O O O O Hf O O O O Hf O Hf O O O Hf O O Ra Po O O O Po O Ra O Po O O O O O Po O Po O Po O", "tags": "1110001010101101001111000100110001011100111010110101001111011100011100002121211222111211111221211111222121112222222222212111111221222111211212221111111111111111111111", "positions_angstrom": [[7.289, 0.603, 9.882], [1.54, 7.229, 10.638], [10.612, 8.608, 12.497], [3.056, 2.138, 5.41], [9.836, 2.84, 7.702], [6.588, 8.017, 8.659], [1.117, 7.381, 12.222], [6.633, 6.939, 7.455], [3.429, 9.869, 10.15], [5.746, 5.693, 6.967], [5.241, 2.71, 12.912], [9.728, 3.36, 6.148], [9.293, 9.542, 10.494], [2.352, 1.955, 14.941], [7.892, 8.933, 8.504], [10.312, 0.713, 12.11], [4.562, 0.267, 6.577], [6.863, 2.815, 7.642], [5.207, 7.533, 11.333], [4.377, 3.565, 11.845], [8.351, 9.681, 13.051], [6.315, 7.406, 10.13], [1.737, 2.535, 6.243], [1.404, 1.349, 7.319], [3.181, 6.99, 6.822], [1.999, 6.231, 9.437], [0.522, 5.616, 8.651], [4.098, 9.515, 7.443], [9.603, 9.759, 12.05], [2.367, 4.781, 12.81], [2.936, 9.624, 8.595], [5.341, 8.984, 8.333], [10.031, 4.957, 6.273], [2.287, 10.256, 13.558], [1.696, 6.51, 6.421], [1.118, 1.12, 11.205], [4.045, 8.584, 10.901], [2.352, 7.515, 13.267], [3.284, 7.019, 8.457], [5.412, 4.876, 8.328], [2.676, 1.295, 13.518], [0.575, 1.76, 9.815], [4.623, 0.489, 10.322], [1.871, 3.975, 7.012], [4.446, 6.115, 11.609], [6.883, 3.196, 6.048], [0.842, 4.817, 13.444], [3.396, 1.529, 16.15], [3.531, 8.483, 6.321], [2.448, 7.288, 16.971], [0.426, 2.668, 5.287], [3.436, 4.836, 11.59], [5.512, 3.273, 8.442], [0.095, 1.511, 8.275], [0.192, 6.111, 12.65], [9.763, 2.988, 18.066], [2.018, 2.021, 12.202], [10.952, 8.69, 15.884], [6.562, 4.777, 5.918], [2.042, 10.342, 10.824], [2.515, 1.612, 17.468], [8.482, 10.182, 9.27], [9.449, 0.382, 8.177], [4.343, 6.039, 6.242], [8.344, 2.953, 5.44], [5.996, 1.314, 10.525], [5.738, 2.764, 9.903], [2.687, 4.921, 10.139], [0.892, 5.282, 7.113], [4.426, 1.811, 6.2], [4.299, 2.592, 7.624], [5.72, 2.302, 5.352], [8.366, 2.131, 24.181], [9.916, 1.653, 19.96], [3.114, 0.987, 24.6], [1.232, 8.893, 20.527], [4.866, 2.138, 24.18], [9.043, 8.211, 17.573], [6.003, 3.841, 16.378], [3.111, 6.241, 24.608], [1.363, 3.391, 22.602], [10.114, 8.681, 24.55], [6.559, 4.666, 20.987], [2.303, 4.681, 18.39], [2.882, 0.9, 19.329], [6.618, 0.987, 24.604], [3.059, 4.498, 21.047], [1.372, 2.01, 19.922], [10.081, 7.899, 19.734], [8.572, 1.581, 17.02], [4.49, 6.252, 19.839], [1.361, 5.916, 22.794], [4.861, 7.391, 24.178], [0.636, 7.88, 17.809], [10.114, 10.049, 23.071], [5.49, 9.412, 16.952], [8.567, 9.15, 19.238], [8.121, 3.628, 15.748], [6.274, 1.164, 19.37], [7.937, 1.972, 20.023], [10.111, 6.239, 24.611], [1.363, 2.134, 24.181], [6.615, 10.052, 23.075], [4.651, 10.311, 18.62], [6.613, 6.243, 24.607], [4.547, 2.182, 19.767], [6.66, 5.854, 15.51], [9.534, 0.436, 18.398], [8.366, 0.666, 22.783], [6.613, 3.429, 24.555], [10.114, 3.426, 24.563], [3.113, 10.055, 23.072], [3.11, 8.682, 24.544], [1.363, 8.642, 22.591], [8.364, 7.388, 24.18], [1.363, 0.669, 22.785], [10.113, 4.798, 23.088], [8.373, 3.389, 22.602], [6.61, 8.683, 24.55], [6.492, 10.146, 20.73], [4.864, 8.643, 22.592], [10.101, 10.256, 20.813], [1.483, 5.234, 20.233], [7.094, 7.823, 19.791], [5.966, 7.912, 12.708], [3.886, 6.138, 17.883], [6.342, 1.742, 12.073], [8.368, 8.638, 22.594], [4.862, 5.915, 22.795], [5.123, 7.774, 17.9], [4.867, 0.669, 22.788], [6.614, 4.803, 23.086], [3.115, 3.428, 24.555], [4.028, 10.506, 15.922], [4.633, 2.508, 16.106], [4.214, 5.236, 16.015], [1.362, 7.39, 24.177], [10.506, 5.79, 17.562], [4.878, 4.21, 20.29], [10.112, 0.982, 24.601], [5.387, 4.571, 18.193], [8.365, 5.915, 22.794], [3.111, 4.802, 23.084], [4.865, 3.391, 22.598], [0.812, 5.146, 15.02], [8.954, 7.161, 15.058], [5.063, 6.26, 14.455], [6.992, 9.035, 15.469], [1.562, 9.593, 18.656], [10.241, 4.688, 20.795], [8.704, 2.586, 14.073], [4.297, 1.478, 13.4], [8.247, 5.396, 19.28], [6.837, 2.405, 17.627], [5.209, 8.372, 20.227], [2.968, 9.989, 20.875], [10.374, 3.584, 13.141], [4.642, 8.091, 15.237], [1.91, 7.12, 19.761], [7.302, 1.118, 14.948], [0.843, 4.043, 16.984], [7.116, 10.302, 17.928], [2.445, 8.744, 15.026], [5.94, 3.628, 13.99], [6.523, 10.035, 13.856], [9.9, 1.706, 15.431]]}, "run_times": ["melt and quench of 2 cells with the learned potential PET-MAD, 64 runs (166 atoms): 2,063 to 6,003 s each on 4 vCPUs (AMD EPYC, Intel Xeon).", "r²SCAN relaxation, 128 runs (166 atoms): 557 to 3,109 s each on 16 vCPUs (AMD EPYC, Intel Xeon).", "HSE06 single point, 4 runs (166 atoms): 847 to 1,569 s each on 16 vCPUs (AMD EPYC, Intel Xeon)."]}